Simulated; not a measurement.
{"subject": "A step of wet etching: the Si–O bond of Si(C₃H₇)(OH)₂–OSiH₃, attacked in water by F⁻, with 3 further water molecules", "context": "The cluster is a free molecule that stands for one site of a low-k film or a silane's monolayer, with no lattice to hold it. The etchant is met in ammonium fluoride and buffered HF. Clusters and etchants are crossed systematically, so this needn't be a workable etch, and one step's rate isn't a film's etch rate.", "cluster_smiles": "CCC[Si:1](O)(O)[O:2][SiH3]", "etchant_smiles": "[F-:3]", "numbered_atoms": "1 is the centre, 2 leaves it, and 3 or an atom like it attacks. Protons on N, O, S and halogens are free to move, so the names are of the starting forms.", "total_charge": -1, "method": {"search": "A learned potential (OrbMol-v2), with a correction for the solvent that we fitted to DFT, searched at random for the complexes, intermediates and saddles, with protons passing directly or by way of the other molecules. It kept only paths on which the named etchant breaks the named bond, though a water may bind the centre too, and which leave the cluster's other bonds whole. So an attack by another of the molecules, on another bond or on a capping group may be faster. Most of that search ran on a quicker network that we taught to copy the potential, which then refined the lowest. All structures are closed shells, so no path by way of radicals, or of the solid's own electrons and holes, was searched.", "structures_and_vibrations": "B3LYP-D4 in PySCF, in a C-PCM continuum of water with SMD's radii (but at least 2 Å for metals), then converged the lowest candidates, followed each saddle downhill to both its ends by relaxations in short steps, and gave the vibrations, by differences of its forces. Its basis is def2-SVP on H to F, and def2-TZVP on heavier atoms without the main groups' f functions, with diffuse functions on N, chalcogens and halogens. Every structure, vibration and energy here is from DFT or beyond. ", "energies": "Final energies are single points by PySCF, in the def2-TZVPD basis with density fitting, in SMD's continuum of water at 25 °C, with SMD18's radii for Br and I and at least 2 Å for each metal. Elements past Kr have def2's scalar-relativistic core potentials, and there is no other relativity, no spin–orbit coupling and no counterpoise correction. The second continuum is C-PCM, with 1.2 times the van der Waals radii (1.32 Å for H, and at least 2.4 Å for metals) and no surface tensions. The values in a vacuum are on the same structures. There most ions with two or more negative charges don't bind their last electrons, which only the basis holds in. CCSD(T) is a composite estimate of its basis limit in a vacuum, with ωB97M-V's solvation energy added: Hartree–Fock in quadruple zeta, MP2's correlation extrapolated from triple and quadruple zeta (both by PySCF), and Psi4's DLPNO-CCSD(T) less its local MP2 in triple zeta, with its normal cut-offs, but for a tight one on pairs and looser ones on triples. The bases are jun-cc-pV(n+d)Z for H, B to F and Al to Cl, cc-pwCVnZ for the d block, and aug-cc-pwCVnZ less its highest diffuse shell for the heavier p block, with core potentials from Cu on. The d block's outer cores and the heavier p block's d shells are correlated, and other cores are frozen. On 14 small reactions of ours, the local approximation was 0.014 eV (0.6% of their mean size) from canonical CCSD(T) on average, and at most 0.04 eV (3%), and bound every complex a little too weakly.", "charges_and_bond_orders": "Charges, Wiberg's bond orders (both in intrinsic atomic orbitals) and frontier levels are ωB97M-V's in SMD. Atoms are numbered by their lines in that point's own structure, and angles are in degrees.", "free_energies": "A free energy adds to each method's energy the zero-point and thermal terms of a rigid rotor and harmonic oscillator, with Grimme's free-rotor entropy for soft modes, at 1 mol/L. Each state is the lowest arrangement that was found for it, with no symmetry number or entropy of conformers, so values are for one bond. Changes of conformer and of hydrogen bonds, the moves of protons away from an intermediate's centre or within the reactants' and products' complexes, and a metal's uptake of water are all taken to be fast.", "barriers_and_rates": "The barrier is the largest rise in free energy along the path, from the separate reactants, their complex, or any intermediate that is reached before that rise's top. B3LYP-D4, with estimated thermal terms, judges which minima off the path are so reached. But where such a minimum seemed deep enough to raise the barrier, and its way in lay within about 30 kJ/mol of that top, ωB97M-V at 25 °C settles it for all methods. Every method's barrier is along the path that is lowest by ωB97M-V, which needn't be its own lowest. Rates are Eyring's, with no tunnelling or recrossing. The continuum is that of pure water at 25 °C at every temperature, which is a rough stand-in for a hot or concentrated bath, and its own entropy is counted in the energy. Bringing molecules together costs a gas's entropy here, so a barrier from the separate reactants probably grows too fast with temperature, by roughly 15 kJ/mol in 100 K, and these rates give no reliable activation energy."}, "known_errors": "These calculations missed their check against measurements, in every method. On 31 measured rates of molecules in water, ωB97M-V's barriers are 13 kJ/mol (17%) off on average, which is over a hundredfold in rate. It orders 49 of 53 clearly different pairs of molecules' rates rightly, but its differences are about as far off as the measured ones are large. Against 19 etch rates of Si, Ge and their compounds, each taken as one site's barrier, it's 27 kJ/mol (30%) off, and orders only 16 of 21 clear pairs rightly, so it doesn't predict selectivities. Its 22 activation energies are 30 kJ/mol (51%) too low on average. No molecule tested an oxidation, fluoride's attack on Si, or any bond of Si or Ge but Si–O, and nothing tested HfO₂, ZrO₂, a low-k film or any III–V compound but AlN. For Si–O bonds, ωB97M-V's barriers are 13 kJ/mol (19%) too high on average for four methylsiloxanes with H₃O⁺ and OH⁻, but 30 (30%) too low against six etch rates of silica. In our own tests, three new searches in place of the one, with an earlier and less thorough way of following them up, moved 102 barriers by 4 kJ/mol (6%) on average, 13 of them by over 10, and by at most 26. Converging and vibrating the structures again in a triple-zeta basis on every atom moved 21 smaller cases' barriers by 1.2 kJ/mol (1.4%) on average, and by at most 4. The forces leave out the grid's response. Adding it, on a finer grid, moved 34 structures' free energies by 0.3 kJ/mol on average (0.4% of a typical barrier), and by at most 3.", "separate_reactants": {"about": "The zero of every level is the cluster alone at 1 mol/L, and the etchant together with its waters at 1 mol/L, each in the continuum.", "cluster": {"centre": "Si4", "centre's_charge": 1.85, "centre's_neighbours": [{"atoms": "Si4–O7", "group": "O(Si), which leaves", "length_ang": 1.634, "bond_order": 0.72, "charge": -1.02, "hydrogen_bonds_accepted": 0}, {"atoms": "Si4–C3", "group": "CH₂(C)", "length_ang": 1.847, "bond_order": 0.78, "charge": -0.75, "angle_from_the_leaving_atom": 112}, {"atoms": "Si4–O5", "group": "OH", "length_ang": 1.654, "bond_order": 0.74, "charge": -0.92, "hydrogen_bonds_accepted": 0, "angle_from_the_leaving_atom": 104}, {"atoms": "Si4–O6", "group": "OH", "length_ang": 1.647, "bond_order": 0.76, "charge": -0.91, "hydrogen_bonds_accepted": 0, "angle_from_the_leaving_atom": 109}], "highest_filled_eV": -10.518, "lowest_empty_eV": 0.774}, "etchant_with_its_waters": {"molecules": "F⁻ + 3 H₂O", "highest_filled_eV": -11.043, "imaginary_modes_counted_as_real_per_cm": ["44i"]}}, "mechanism": "associative: the centre takes a new group, and the bond breaks afterwards", "lowest_path_found": [{"point": "the reactants' complex", "molecules": "Si₂C₃H₁₂O₃ + F⁻ + 3 H₂O", "free_energy_at_25_C_kJ_per_mol": {"ωB97M-V": 23.3, "PBE0-D3(BJ)": 20.2, "r²SCAN-D4": 14.8, "LC-ωPBE-D3(BJ)": 27.2, "ωB97M-V in C-PCM": 16.7}, "energy_without_thermal_terms_by_ωB97M-V_kJ_per_mol": -52.9, "centre": "Si4", "centre's_charge": 1.81, "centre's_neighbours": [{"atoms": "Si4–O7", "group": "O(Si), which leaves", "length_ang": 1.645, "bond_order": 0.7, "charge": -1.02, "hydrogen_bonds_accepted": 0}, {"atoms": "Si4–C3", "group": "CH₂(C)", "length_ang": 1.856, "bond_order": 0.78, "charge": -0.74, "angle_from_the_leaving_atom": 110}, {"atoms": "Si4–O5", "group": "OH", "length_ang": 1.653, "bond_order": 0.73, "charge": -0.92, "hydrogen_bonds_accepted": 1, "angle_from_the_leaving_atom": 104}, {"atoms": "Si4–O6", "group": "OH", "length_ang": 1.635, "bond_order": 0.81, "charge": -0.95, "hydrogen_bonds_accepted": 0, "angle_from_the_leaving_atom": 110}]}, {"point": "saddle 1", "what": "Between the two ends of its descents, Si4–F9 forms.", "unstable_mode_per_cm": "151i", "that_mode_mostly_changes": ["Si4–F9"], "free_energy_at_25_C_kJ_per_mol": {"ωB97M-V": 59.4, "PBE0-D3(BJ)": 66.1, "r²SCAN-D4": 57.2, "LC-ωPBE-D3(BJ)": 69.2, "ωB97M-V in C-PCM": 56.8}, "energy_without_thermal_terms_by_ωB97M-V_kJ_per_mol": -23.6, "centre": "Si4", "centre's_charge": 1.79, "centre's_neighbours": [{"atoms": "Si4–O7", "group": "O(Si), which leaves", "length_ang": 1.676, "bond_order": 0.65, "charge": -1.02, "hydrogen_bonds_accepted": 0}, {"atoms": "Si4–C3", "group": "CH₂(C)", "length_ang": 1.867, "bond_order": 0.78, "charge": -0.72, "angle_from_the_leaving_atom": 105}, {"atoms": "Si4–O5", "group": "OH", "length_ang": 1.674, "bond_order": 0.7, "charge": -0.89, "hydrogen_bonds_accepted": 1, "angle_from_the_leaving_atom": 98}, {"atoms": "Si4–O6", "group": "OH", "length_ang": 1.677, "bond_order": 0.7, "charge": -0.88, "hydrogen_bonds_accepted": 1, "angle_from_the_leaving_atom": 96}, {"atoms": "Si4–F9", "group": "F", "length_ang": 2.265, "bond_order": 0.2, "charge": -0.73, "hydrogen_bonds_accepted": 1, "angle_from_the_leaving_atom": 171}]}, {"point": "intermediate 1", "what": "an adduct", "molecules": "Si₂C₃H₁₂O₃F⁻ + 3 H₂O", "free_energy_at_25_C_kJ_per_mol": {"ωB97M-V": 44.3, "PBE0-D3(BJ)": 52.2, "r²SCAN-D4": 41.1, "LC-ωPBE-D3(BJ)": 55.3, "ωB97M-V in C-PCM": 40.7}, "energy_without_thermal_terms_by_ωB97M-V_kJ_per_mol": -40.9, "centre": "Si4", "centre's_charge": 1.79, "centre's_neighbours": [{"atoms": "Si4–O7", "group": "O(Si), which leaves", "length_ang": 1.733, "bond_order": 0.57, "charge": -1.04, "hydrogen_bonds_accepted": 0}, {"atoms": "Si4–C3", "group": "CH₂(C)", "length_ang": 1.881, "bond_order": 0.76, "charge": -0.72, "angle_from_the_leaving_atom": 100}, {"atoms": "Si4–O5", "group": "OH", "length_ang": 1.703, "bond_order": 0.67, "charge": -0.87, "hydrogen_bonds_accepted": 1, "angle_from_the_leaving_atom": 89}, {"atoms": "Si4–O6", "group": "OH", "length_ang": 1.705, "bond_order": 0.67, "charge": -0.88, "hydrogen_bonds_accepted": 1, "angle_from_the_leaving_atom": 91}, {"atoms": "Si4–F9", "group": "F", "length_ang": 1.854, "bond_order": 0.39, "charge": -0.66, "hydrogen_bonds_accepted": 1, "angle_from_the_leaving_atom": 172}]}, {"point": "saddle 2", "what": "Between the two ends of its descents, Si4–O7 breaks.", "unstable_mode_per_cm": "171i", "that_mode_mostly_changes": ["Si4–O7"], "free_energy_at_25_C_kJ_per_mol": {"ωB97M-V": 65.8, "PBE0-D3(BJ)": 70.7, "r²SCAN-D4": 59.9, "LC-ωPBE-D3(BJ)": 77.0, "ωB97M-V in C-PCM": 62.8}, "energy_without_thermal_terms_by_ωB97M-V_kJ_per_mol": -16.9, "centre": "Si4", "centre's_charge": 1.83, "centre's_neighbours": [{"atoms": "Si4–O7", "group": "O(Si), which leaves", "length_ang": 2.278, "bond_order": 0.23, "charge": -1.03, "hydrogen_bonds_accepted": 2}, {"atoms": "Si4–C3", "group": "CH₂(C)", "length_ang": 1.867, "bond_order": 0.77, "charge": -0.72, "angle_from_the_leaving_atom": 87}, {"atoms": "Si4–O5", "group": "OH", "length_ang": 1.663, "bond_order": 0.74, "charge": -0.91, "hydrogen_bonds_accepted": 0, "angle_from_the_leaving_atom": 82}, {"atoms": "Si4–O6", "group": "OH", "length_ang": 1.659, "bond_order": 0.73, "charge": -0.9, "hydrogen_bonds_accepted": 1, "angle_from_the_leaving_atom": 85}, {"atoms": "Si4–F9", "group": "F", "length_ang": 1.676, "bond_order": 0.53, "charge": -0.64, "hydrogen_bonds_accepted": 0, "angle_from_the_leaving_atom": 173}]}, {"point": "the products' complex", "molecules": "SiC₃H₉O₂F + SiH₃O⁻ + 3 H₂O", "free_energy_at_25_C_kJ_per_mol": {"ωB97M-V": 36.9, "PBE0-D3(BJ)": 30.1, "r²SCAN-D4": 21.9, "LC-ωPBE-D3(BJ)": 44.0, "ωB97M-V in C-PCM": 30.5}, "energy_without_thermal_terms_by_ωB97M-V_kJ_per_mol": -36.2, "centre": "Si4", "centre's_charge": 1.88, "centre's_neighbours": [{"atoms": "Si4–O7", "group": "O(Si), which leaves", "length_ang": 3.634, "bond_order": 0, "charge": -1.02, "hydrogen_bonds_accepted": 3}, {"atoms": "Si4–C3", "group": "CH₂(C)", "length_ang": 1.852, "bond_order": 0.78, "charge": -0.76}, {"atoms": "Si4–O5", "group": "OH", "length_ang": 1.627, "bond_order": 0.79, "charge": -0.94, "hydrogen_bonds_accepted": 1}, {"atoms": "Si4–O6", "group": "OH", "length_ang": 1.633, "bond_order": 0.79, "charge": -0.95, "hydrogen_bonds_accepted": 0}, {"atoms": "Si4–F9", "group": "F", "length_ang": 1.631, "bond_order": 0.6, "charge": -0.6, "hydrogen_bonds_accepted": 0}]}], "barrier": {"at_25_C_kJ_per_mol": {"ωB97M-V": 65.8, "PBE0-D3(BJ)": 70.7, "r²SCAN-D4": 59.9, "LC-ωPBE-D3(BJ)": 77.0, "ωB97M-V in C-PCM": 62.8}, "range_over_the_methods_kJ_per_mol": 17.1, "that_range_as_percent_of_ωB97M-V's_barrier": 26, "by_ωB97M-V_it_runs": "from the separate reactants to saddle 2", "its_parts_by_ωB97M-V_kJ_per_mol": {"energy_in_a_vacuum": -87.0, "the_continuum": 70.1, "zero_point_energy": 17.4, "thermal_enthalpy": -6.5, "minus_T_times_entropy": 71.8}, "the_same_rise_by_the_structures'_B3LYP-D4_kJ_per_mol": 82.2}, "rates": [{"celsius": 25, "barrier_by_ωB97M-V_kJ_per_mol": 65.8, "log10_of_the_rate_per_second_with_1_mol_per_L_of_etchant": {"ωB97M-V": 1.3, "PBE0-D3(BJ)": 0.4, "r²SCAN-D4": 2.3, "LC-ωPBE-D3(BJ)": -0.7, "ωB97M-V in C-PCM": 1.8}, "log10_of_the_dilute_rate_constant_from_the_separate_reactants_by_ωB97M-V_L_per_mol_s": 1.3}, {"celsius": 80, "barrier_by_ωB97M-V_kJ_per_mol": 78.3, "log10_of_the_rate_per_second_with_1_mol_per_L_of_etchant": {"ωB97M-V": 1.3, "PBE0-D3(BJ)": 0.6, "r²SCAN-D4": 2.2, "LC-ωPBE-D3(BJ)": -0.4, "ωB97M-V in C-PCM": 1.7}}], "net_reaction": {"about": "That bond's reaction with the neutral reagent, between separate molecules in the continuum with no explicit water, each at 1 mol/L but for water, which is pure. Against eight measured equilibria, ωB97M-V's net reactions are 28 kJ/mol (109%) too favourable for the four in which HF replaces a borate's OH, and 6 (47%) off on average for the rest. Against the NBS tables (Wagman et al., J. Phys. Chem. Ref. Data 11, Suppl. 2, 1982), ωB97M-V in SMD hydrates a lone HF 14 kJ/mol (43%) too weakly, and a water 4 kJ/mol (16%) too strongly, which by itself makes the side with HF too high.", "smiles": "CCC[Si](O)(O)O[SiH3] + F >> CCC[Si](O)(O)F + O[SiH3]", "free_energy_at_25_C_kJ_per_mol": {"ωB97M-V": -32.7, "PBE0-D3(BJ)": -30.7, "r²SCAN-D4": -35.3, "LC-ωPBE-D3(BJ)": -29.3, "CCSD(T)": -30.7, "ωB97M-V in C-PCM": -29.7}, "energy_without_thermal_terms_by_ωB97M-V_kJ_per_mol": -26.5}, "starts_in_the_search": 9846, "series": ["Si(OH)₂R–OSiH₃, in which what changes is the group R on the centre", "Si(C₃H₇)(OH)₂–OSiH₃ with each etchant"], "structures_ang": {"the separate cluster": ["C 0.090 0.060 -2.946", "C -0.041 0.331 -1.447", "C -0.519 -0.899 -0.654", "Si -0.682 -0.626 1.166", "O -1.780 0.548 1.556", "O -1.095 -2.072 1.836", "O 0.709 -0.097 1.840", "Si 1.762 1.129 2.139", "H 0.811 -0.753 -3.139", "H -0.878 -0.246 -3.378", "H 0.435 0.954 -3.489", "H 0.933 0.670 -1.053", "H -0.740 1.170 -1.286", "H 0.175 -1.744 -0.810", "H -1.499 -1.239 -1.038", "H -2.683 0.461 1.216", "H -1.249 -2.122 2.792", "H 2.982 0.935 1.318", "H 1.143 2.434 1.801", "H 2.125 1.107 3.575"], "the reactants' complex": ["C 0.208 -2.380 -2.259", "C 0.439 -2.988 -0.875", "C 1.021 -2.007 0.161", "Si -0.015 -0.518 0.556", "O 0.033 0.660 -0.602", "O 0.475 0.071 2.000", "O -1.601 -0.949 0.627", "Si -3.083 -0.927 -0.075", "F -0.201 2.450 2.598", "O 1.893 3.569 1.611", "O 2.240 2.181 -0.691", "O -1.694 2.713 0.423", "H 1.135 -1.935 -2.658", "H -0.554 -1.584 -2.237", "H -0.134 -3.144 -2.976", "H -0.513 -3.397 -0.494", "H 1.121 -3.851 -0.972", "H 1.202 -2.537 1.113", "H 2.012 -1.647 -0.174", "H 0.873 1.190 -0.674", "H 0.197 1.006 2.262", "H -3.496 -2.318 -0.382", "H -4.062 -0.327 0.863", "H -3.059 -0.139 -1.331", "H 1.685 4.502 1.450", "H 1.064 3.177 2.019", "H 2.157 2.710 0.147", "H 3.055 1.667 -0.587", "H -1.197 2.686 1.279", "H -1.203 2.067 -0.122"], "saddle 1": ["C -0.828 3.227 -0.775", "C -1.219 2.770 0.632", "C -0.176 1.853 1.293", "Si 0.056 0.159 0.543", "O 1.151 0.003 -0.714", "O -0.117 -1.154 1.573", "O -1.345 -0.112 -0.335", "Si -1.892 -0.550 -1.807", "F 2.017 0.178 1.677", "O 1.716 -2.746 -1.206", "O -0.393 -3.625 0.413", "O 3.352 -2.033 1.099", "H 0.141 3.754 -0.761", "H -1.578 3.913 -1.199", "H -0.728 2.376 -1.467", "H -1.363 3.662 1.267", "H -2.198 2.263 0.596", "H -0.438 1.688 2.353", "H 0.803 2.358 1.308", "H 2.864 -2.364 0.318", "H 0.647 -1.191 2.172", "H -3.350 -0.274 -1.866", "H -1.221 0.212 -2.891", "H -1.675 -2.000 -2.053", "H 0.971 -3.163 -0.715", "H 1.486 -1.794 -1.200", "H -1.233 -3.642 -0.070", "H -0.377 -2.746 0.864", "H 2.050 0.174 -0.388", "H 2.875 -1.196 1.341"], "intermediate 1": ["C -1.523 3.968 0.338", "C -1.247 2.528 -0.100", "C -0.073 1.886 0.649", "Si 0.410 0.112 0.253", "O 1.677 -0.175 -0.848", "O -0.229 -1.145 1.211", "O -0.731 -0.234 -1.005", "Si -2.120 -1.061 -1.138", "F 1.739 0.239 1.539", "O 0.929 -3.573 0.368", "O 1.591 -2.559 -2.156", "O 3.035 -2.201 1.776", "H -0.641 4.611 0.168", "H -1.761 4.017 1.414", "H -2.370 4.409 -0.214", "H -2.159 1.924 0.047", "H -1.052 2.508 -1.186", "H -0.268 1.924 1.737", "H 0.834 2.503 0.508", "H 2.387 -2.762 1.297", "H 0.173 -1.180 2.091", "H -1.911 -2.535 -1.131", "H -3.092 -0.740 -0.057", "H -2.758 -0.706 -2.435", "H 1.157 -3.349 -0.564", "H 0.381 -2.810 0.654", "H 0.833 -2.558 -2.759", "H 1.604 -1.652 -1.756", "H 2.550 -0.082 -0.441", "H 2.635 -1.307 1.740"], "saddle 2": ["C -3.450 -1.433 -0.180", "C -2.177 -0.866 0.449", "C -1.911 0.595 0.050", "Si -0.347 1.327 0.760", "O 0.437 2.563 -0.030", "O 0.490 0.445 1.888", "O 0.798 0.074 -0.759", "Si 0.375 -0.276 -2.286", "F -1.016 2.363 1.895", "O 3.400 0.757 -0.489", "O 3.160 1.409 2.221", "O 1.503 -1.929 0.807", "H -4.335 -0.843 0.113", "H -3.624 -2.477 0.127", "H -3.388 -1.411 -1.281", "H -2.246 -0.940 1.548", "H -1.317 -1.492 0.159", "H -2.754 1.223 0.389", "H -1.902 0.686 -1.049", "H 0.995 2.243 -0.753", "H 0.862 -0.420 1.611", "H -0.161 0.914 -3.011", "H -0.666 -1.341 -2.375", "H 1.554 -0.760 -3.064", "H 2.451 0.477 -0.607", "H 3.921 -0.041 -0.661", "H 3.365 1.197 1.282", "H 2.217 1.155 2.287", "H 1.296 -1.271 0.083", "H 2.469 -1.929 0.878"], "the products' complex": ["C -2.295 -1.602 0.160", "C -2.885 -0.235 -0.190", "C -2.679 0.841 0.895", "Si -0.912 1.222 1.299", "O 0.023 1.464 -0.010", "O -0.262 0.152 2.346", "O 1.358 -0.442 -1.000", "Si 0.818 -1.419 -2.170", "F -0.917 2.657 2.074", "O 3.692 0.807 -1.087", "O 2.408 2.971 0.171", "O 1.830 -1.238 1.455", "H -1.198 -1.562 0.261", "H -2.524 -2.345 -0.621", "H -2.699 -1.978 1.115", "H -2.446 0.117 -1.140", "H -3.966 -0.347 -0.380", "H -3.188 0.543 1.829", "H -3.156 1.785 0.576", "H 0.536 0.674 -0.443", "H 0.556 -0.357 2.079", "H -0.502 -0.977 -2.711", "H 0.639 -2.827 -1.701", "H 1.759 -1.477 -3.330", "H 2.834 0.287 -1.082", "H 4.291 0.308 -0.512", "H 2.968 2.277 -0.242", "H 1.518 2.559 0.164", "H 1.712 -0.990 0.486", "H 2.689 -0.868 1.709"]}, "run_times": ["search by a learned potential (OrbMol-v2) plus a model of solvation (30 atoms): 913 s on 32 vCPUs (Intel Xeon).", "convergence of saddles, with the descents to their ends, by B3LYP-D4 in C-PCM water, in PySCF, 2 runs (30 atoms): 737 to 748 s each on 8 vCPUs (AMD EPYC).", "relaxation of the lowest candidates by B3LYP-D4 in C-PCM water, in PySCF, 4 runs (20 to 30 atoms): 181 to 545 s each on 8 vCPUs (AMD EPYC, Intel Xeon).", "vibrations by B3LYP-D4 in C-PCM water, in PySCF, 5 runs (30 atoms): 405 to 674 s each on 32 vCPUs (AMD EPYC).", "search by a learned potential (OrbMol-v2) plus a model of solvation, 3 runs (10 to 20 atoms): 47 to 246 s each on 16 vCPUs (AMD EPYC, Intel Xeon).", "vibrations by B3LYP-D4 in C-PCM water, in PySCF, 2 runs (16 to 20 atoms): 119 to 298 s each on 16 vCPUs (AMD EPYC, Intel Xeon).", "relaxation of the lowest candidates by B3LYP-D4 in C-PCM water, in PySCF, 4 runs (2 to 16 atoms): 12 to 178 s each on 4 vCPUs (AMD EPYC, Intel Xeon).", "vibrations by B3LYP-D4 in C-PCM water, in PySCF, 3 runs (2 to 10 atoms): 7 to 75 s each on 4 vCPUs (AMD EPYC, Intel Xeon).", "search by a learned potential (OrbMol-v2) plus a model of solvation, 2 runs (2 to 6 atoms): 11 to 18 s each on 4 vCPUs (AMD EPYC).", "def2-TZVPD single points in PySCF, in four functionals in SMD water, and in ωB97M-V also in C-PCM and a vacuum, 5 runs (30 atoms): 529 to 762 s each on 8 vCPUs (AMD EPYC, Intel Xeon).", "def2-TZVPD single points in PySCF, in four functionals in SMD water, and in ωB97M-V also in C-PCM and a vacuum, 5 runs (2 to 20 atoms): 11 to 301 s each on 4 vCPUs (AMD EPYC, Intel Xeon)."]}